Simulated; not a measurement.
{"formula": "La2CoAl4Ge2", "space_group": "I4/mmm", "property": "magnetic ground state among collinear orders", "method": {"name": "r²SCAN", "program": "dft", "known_error": "On metals with no moment on V to Ni or in an f shell in our tests, it told rightly whether a magnet has a net moment or is an antiferromagnet in 4 of 7, gave moments to 7 of 18 that have no magnetic order, and made weak magnets' moments several times too large. Its competing phases and elements may have used one too. Put on one zero, their energies agreed within 0.13 meV per atom in nine of ten, but about one magnetic run in fifty ended in another state."}, "notes": ["The moments are spins alone, and a site's is that within a sphere whose radius is about 0.4 of its atom's shortest bond.", "The polarisation is averaged over about 0.1 eV.", "r²SCAN puts the magnetic metals Cr, Fe and Co too low in energy beside many of their compounds, so one that has been made can seem unstable, most of all where that element is among its competing phases."], "caution": "Some of these results are doubtful; see the notes after them.", "structure": {"cell": {"a": 4.222, "c": 20.309}, "sites": [["La", "4e", 0, 0, 0.1833], ["Co", "2a", 0, 0, 0], ["Al", "8g", 0, 0.5, 0.0623], ["Ge", "4e", 0, 0, 0.3484]], "relaxed_in": "r²SCAN", "starting_structure": "a guess, made by putting other elements into another crystal's structure, and relaxing or resizing it with learned potentials"}, "values": {"magnetic_order": "ferromagnetic", "kind_of_order_is_decided_in_this_method": false, "net_moment_μB_per_formula_unit": 0.89, "magnetisation_T": 0.057, "site_moments_μB": {"La": 0.13, "Co": 0.07}, "spin_polarisation_at_fermi_level_percent": 12, "list_of_orders": [{"order": "parallel spins", "energy_meV_per_magnetic_atom": 0}, {"order": "no moments", "energy_meV_per_magnetic_atom": 20}]}, "ground_state": {"method": "r²SCAN", "program": "dft", "energy_above_hull_meV_per_atom": 33}, "notes_on_the_results": {"notes": ["By their coarse meshes of k-points, the list's energies can be several meV off.", "The magnetic order is undecided, since a rougher run with opposed spins, which are slight within the atomic spheres, ended near or below parallel spins and wasn't followed up. The values are for the lowest of the other states. DFT often gives a metal weak moments that the real one lacks, so this one's may not be real.", "No state is clearly lower than this one, of those found from seven collinear starts. The list's distances and energies, per La or Co atom, are from rougher runs with fewer k-points, on the structure relaxed from parallel spins. With the two compared states relaxed and with the full k-points, the best other state lies 14.2 meV per La or Co atom higher. One rougher run, whose opposed spins are slight within the atomic spheres, ended 1.7 meV per La or Co atom below parallel spins, and isn't counted among the other states. So parallel spins may lead by less or not at all."]}}